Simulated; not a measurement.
{"series": "interstitial H in a stack of Si₄O₅N₂ on Si(001), by its depth at interface 2, Si(001) under Si₄O₅N₂", "what_changes": "its depth, and with it the local bonds and strain, and the potential of any built-in field, which in a glass is an accident of this small cell", "about": "These values are gathered from the members' own records, and the series may have further members that aren't given here. A pair of members is compared in the methods that have both. The methods disagree on it if two put it in opposite orders, each by more than any stated margin, and it's otherwise too close to tell if one is within that margin. Signs are counted likewise. A percentage is null where the mean size is within the margin. Agreement between methods doesn't show that they're right.", "quantities": [{"quantity": "the formation energy of charge −1, in eV, with atoms exchanged with their elements and the Fermi level at the valence edge of Si", "methods_and_checks": ["Plane-wave PAW DFT, with waves that fade out about a cutoff of 510 eV and end at 561, the one k-point (¼, ¼, ¼) and 0.01 eV of Gaussian smearing. The meta-GGA r²SCAN and the screened hybrid HSE06 each relaxed all the atoms, at a fixed lattice. Each cell is a periodic stack of 200 to 350 atoms or so, and a charge's images are corrected for in a model of layered dielectrics. Each charge has the lowest form that a search found near that site with the charge kept at the defect. Where a level lies outside the stack's gap, one of its charges is only metastable, and may lie several eV over a form that gives its carrier to the bands. A layer's band edges are calculated apart, in the same functional on a k-mesh, and lined up by the potential at its inner atoms. They are the bulk material's, and lack a thin layer's confinement, though a monolayer's are those of the lone sheet. A crystal's have r²SCAN's shift from spin–orbit coupling, which nothing else has, and a glass's lie in the tails of its bands. Against 10 measured levels of dangling bonds at Si and SiC under SiO₂, HSE06 was 0.58 eV off on average (28% of the gap). That failed our check, as it did no better between like cases than predicting no change. On Si its +1/0 levels were on average 0.31 eV too low (28%), and its 0/−1 levels 0.13 eV too high (12%). On SiC those of a C adatom over a second-layer C, which may not be the measured centre, were 2.01 eV too high (62%). Against 46 measured levels of main-group defects in bulk crystals, placed in the middle of such stacks' channels, HSE06 gave a value for 43, and was 0.13 eV off on average (7% of the gap). That missed our marks, but beat predicting no change between like cases. Against 24 measured levels of transition metals placed likewise, HSE06 was 0.18 eV off on average (13% of the gap). That passed our check. Against 9 measured levels in insulators, which are less surely assigned, HSE06 gave a value for 7, and was 0.54 eV off on average (8% of the insulator's calculated gap), mostly too low. That missed our marks, but beat predicting no change between like cases. Against 36 measured valence offsets at insulators, HSE06 was 0.73 eV off on average (36% of their size), mostly too low. That missed our marks, but beat predicting no change between like cases. HSE06's isotropic hyperfine couplings were a median of 22% from 9 measured ones. That missed our marks, but beat predicting no change between like cases."], "members": [{"member": "4.2 Å into the amorphous Si₄O₅N₂ from interface 1, Si(001) under Si₄O₅N₂ (started beside O204)", "note": "Its own record counts from the other face of Si, whose edge differs by -0.06 eV in HSE06.", "HSE06": 1.87, "HISS": 2.07, "r²SCAN": 1.58}, {"member": "0.7 Å into the Si from interface 2, Si(001) under Si₄O₅N₂ (started beside O234)", "HSE06": 1.96, "HISS": 2.29, "r²SCAN": 1.61}, {"member": "0.7 Å into the Si from interface 2, Si(001) under Si₄O₅N₂ (started beside Si27)", "HSE06": 1.97, "HISS": 2.29, "r²SCAN": 1.61}, {"member": "1.4 Å into the Si from interface 2, Si(001) under Si₄O₅N₂ (started beside O193)", "HSE06": 1.95, "HISS": 2.29, "r²SCAN": 1.65}, {"member": "1.4 Å into the Si from interface 2, Si(001) under Si₄O₅N₂ (started beside Si7)", "HSE06": 1.95, "HISS": 2.29, "r²SCAN": 1.65}, {"member": "1.9 Å into the Si from interface 2, Si(001) under Si₄O₅N₂ (started beside O121)", "note": "In charge +1 the atoms ended in different forms in HSE06 and r²SCAN, so part of their difference is one of structure.", "HSE06": 2.08, "HISS": 2.42, "r²SCAN": 1.84}, {"member": "7.9 Å into the Si from interface 1, Si(001) under Si₄O₅N₂ (started beside Si56)", "HSE06": 2.46, "HISS": 2.83, "r²SCAN": 2.19}], "agreement": {"margin": 0.05, "all methods": {"on_each_member's_sign": {"agree": 7, "disagree": 0}, "on_each_pair's_order": {"agree": 13, "disagree": 0, "too_close_to_tell": 8}}, "HISS against HSE06": {"on_each_member's_sign": {"agree": 7, "disagree": 0}, "on_each_pair's_order": {"agree": 15, "disagree": 0, "too_close_to_tell": 6}, "mean_difference": 0.32, "mean_absolute_difference_as_percent_of_the_mean_size": 15.7, "mean_absolute_difference_in_changes_between_members_as_percent_of_their_mean_size": 27.3}, "r²SCAN against HSE06": {"on_each_member's_sign": {"agree": 7, "disagree": 0}, "on_each_pair's_order": {"agree": 13, "disagree": 0, "too_close_to_tell": 8}, "mean_difference": -0.301, "mean_absolute_difference_as_percent_of_the_mean_size": 14.8, "mean_absolute_difference_in_changes_between_members_as_percent_of_their_mean_size": 25.9}}}, {"quantity": "the level 0/−1, in eV over the valence edge of Si", "methods_and_checks": ["Plane-wave PAW DFT, with waves that fade out about a cutoff of 510 eV and end at 561, the one k-point (¼, ¼, ¼) and 0.01 eV of Gaussian smearing. The meta-GGA r²SCAN and the screened hybrid HSE06 each relaxed all the atoms, at a fixed lattice. Each cell is a periodic stack of 200 to 350 atoms or so, and a charge's images are corrected for in a model of layered dielectrics. Each charge has the lowest form that a search found near that site with the charge kept at the defect. Where a level lies outside the stack's gap, one of its charges is only metastable, and may lie several eV over a form that gives its carrier to the bands. A layer's band edges are calculated apart, in the same functional on a k-mesh, and lined up by the potential at its inner atoms. They are the bulk material's, and lack a thin layer's confinement, though a monolayer's are those of the lone sheet. A crystal's have r²SCAN's shift from spin–orbit coupling, which nothing else has, and a glass's lie in the tails of its bands. Against 10 measured levels of dangling bonds at Si and SiC under SiO₂, HSE06 was 0.58 eV off on average (28% of the gap). That failed our check, as it did no better between like cases than predicting no change. On Si its +1/0 levels were on average 0.31 eV too low (28%), and its 0/−1 levels 0.13 eV too high (12%). On SiC those of a C adatom over a second-layer C, which may not be the measured centre, were 2.01 eV too high (62%). Against 46 measured levels of main-group defects in bulk crystals, placed in the middle of such stacks' channels, HSE06 gave a value for 43, and was 0.13 eV off on average (7% of the gap). That missed our marks, but beat predicting no change between like cases. Against 24 measured levels of transition metals placed likewise, HSE06 was 0.18 eV off on average (13% of the gap). That passed our check. Against 9 measured levels in insulators, which are less surely assigned, HSE06 gave a value for 7, and was 0.54 eV off on average (8% of the insulator's calculated gap), mostly too low. That missed our marks, but beat predicting no change between like cases. Against 36 measured valence offsets at insulators, HSE06 was 0.73 eV off on average (36% of their size), mostly too low. That missed our marks, but beat predicting no change between like cases. HSE06's isotropic hyperfine couplings were a median of 22% from 9 measured ones. That missed our marks, but beat predicting no change between like cases."], "members": [{"member": "in charge 0, 4.3 Å into the amorphous Si₄O₅N₂ from interface 1, Si(001) under Si₄O₅N₂; in charge −1, 4.2 Å into the amorphous Si₄O₅N₂ from interface 1, Si(001) under Si₄O₅N₂ (started beside O204)", "note": "In HSE06 these two charges are never the lowest together. Its own record counts from the other face of Si, whose edge differs by -0.06 eV in HSE06.", "HSE06": -0.49, "HISS": -0.27, "TASK": -0.61, "r²SCAN": -0.7}, {"member": "in charge 0, 1.9 Å into the amorphous Si₄O₅N₂ from interface 2, Si(001) under Si₄O₅N₂; in charge −1, 1.4 Å into the Si from interface 2, Si(001) under Si₄O₅N₂ (started beside O193)", "note": "In HSE06 these two charges are never the lowest together.", "HSE06": 0.75, "HISS": 1.12, "TASK": 0.61, "r²SCAN": 0.54}, {"member": "in charge 0, 0.4 Å into the Si from interface 2, Si(001) under Si₄O₅N₂; in charge −1, 0.7 Å into the Si from interface 2, Si(001) under Si₄O₅N₂ (started beside O234)", "HSE06": 1.03, "HISS": 1.37, "TASK": 0.91, "r²SCAN": 0.79}, {"member": "in charge 0, 0.5 Å into the Si from interface 2, Si(001) under Si₄O₅N₂; in charge −1, 1.4 Å into the Si from interface 2, Si(001) under Si₄O₅N₂ (started beside Si7)", "note": "In HSE06 these two charges are never the lowest together.", "HSE06": 0.7, "HISS": 1.01, "TASK": 0.6, "r²SCAN": 0.49}, {"member": "in charge 0, 0.9 Å into the Si from interface 2, Si(001) under Si₄O₅N₂; in charge −1, 1.9 Å into the Si from interface 2, Si(001) under Si₄O₅N₂ (started beside O121)", "note": "In HSE06 these two charges are never the lowest together. In charge +1 the atoms ended in different forms in HSE06 and r²SCAN, so part of their difference is one of structure.", "HSE06": 0.67, "HISS": 0.99, "TASK": 0.54, "r²SCAN": 0.51}, {"member": "in charge 0, 2.5 Å into the Si from interface 2, Si(001) under Si₄O₅N₂; in charge −1, 0.7 Å into the Si from interface 2, Si(001) under Si₄O₅N₂ (started beside Si27)", "note": "In HSE06 these two charges are never the lowest together.", "HSE06": 0.64, "HISS": 0.95, "TASK": 0.33, "r²SCAN": 0.4}, {"member": "in charge 0, 8.2 Å into the Si from interface 2, Si(001) under Si₄O₅N₂; in charge −1, 7.9 Å into the Si from interface 1, Si(001) under Si₄O₅N₂ (started beside Si56)", "note": "In HSE06 these two charges are never the lowest together.", "HSE06": 0.76, "HISS": 1.05, "TASK": 0.65, "r²SCAN": 0.61}], "agreement": {"margin": 0.05, "HISS against HSE06": {"on_each_member's_sign": {"agree": 7, "disagree": 0}, "on_each_pair's_order": {"agree": 16, "disagree": 0, "too_close_to_tell": 5}, "mean_difference": 0.309, "mean_absolute_difference_as_percent_of_the_mean_size": 42.9, "mean_absolute_difference_in_changes_between_members_as_percent_of_their_mean_size": 11.5}, "TASK against HSE06": {"on_each_member's_sign": {"agree": 7, "disagree": 0}, "on_each_pair's_order": {"agree": 16, "disagree": 0, "too_close_to_tell": 5}, "mean_difference": -0.147, "mean_absolute_difference_as_percent_of_the_mean_size": 20.4, "mean_absolute_difference_in_changes_between_members_as_percent_of_their_mean_size": 14.3}, "r²SCAN against HSE06": {"on_each_member's_sign": {"agree": 7, "disagree": 0}, "on_each_pair's_order": {"agree": 16, "disagree": 0, "too_close_to_tell": 5}, "mean_difference": -0.203, "mean_absolute_difference_as_percent_of_the_mean_size": 28.2, "mean_absolute_difference_in_changes_between_members_as_percent_of_their_mean_size": 8.8}}}, {"quantity": "the formation energy of charge 0, in eV, with atoms exchanged with their elements", "methods_and_checks": ["Plane-wave PAW DFT, with waves that fade out about a cutoff of 510 eV and end at 561, the one k-point (¼, ¼, ¼) and 0.01 eV of Gaussian smearing. The meta-GGA r²SCAN and the screened hybrid HSE06 each relaxed all the atoms, at a fixed lattice. Each cell is a periodic stack of 200 to 350 atoms or so, and a charge's images are corrected for in a model of layered dielectrics. Each charge has the lowest form that a search found near that site with the charge kept at the defect. Where a level lies outside the stack's gap, one of its charges is only metastable, and may lie several eV over a form that gives its carrier to the bands. A layer's band edges are calculated apart, in the same functional on a k-mesh, and lined up by the potential at its inner atoms. They are the bulk material's, and lack a thin layer's confinement, though a monolayer's are those of the lone sheet. A crystal's have r²SCAN's shift from spin–orbit coupling, which nothing else has, and a glass's lie in the tails of its bands. Against 10 measured levels of dangling bonds at Si and SiC under SiO₂, HSE06 was 0.58 eV off on average (28% of the gap). That failed our check, as it did no better between like cases than predicting no change. On Si its +1/0 levels were on average 0.31 eV too low (28%), and its 0/−1 levels 0.13 eV too high (12%). On SiC those of a C adatom over a second-layer C, which may not be the measured centre, were 2.01 eV too high (62%). Against 46 measured levels of main-group defects in bulk crystals, placed in the middle of such stacks' channels, HSE06 gave a value for 43, and was 0.13 eV off on average (7% of the gap). That missed our marks, but beat predicting no change between like cases. Against 24 measured levels of transition metals placed likewise, HSE06 was 0.18 eV off on average (13% of the gap). That passed our check. Against 9 measured levels in insulators, which are less surely assigned, HSE06 gave a value for 7, and was 0.54 eV off on average (8% of the insulator's calculated gap), mostly too low. That missed our marks, but beat predicting no change between like cases. Against 36 measured valence offsets at insulators, HSE06 was 0.73 eV off on average (36% of their size), mostly too low. That missed our marks, but beat predicting no change between like cases. HSE06's isotropic hyperfine couplings were a median of 22% from 9 measured ones. That missed our marks, but beat predicting no change between like cases."], "members": [{"member": "4.3 Å into the amorphous Si₄O₅N₂ from interface 1, Si(001) under Si₄O₅N₂ (started beside O204)", "note": "Its own record counts from the other face of Si, whose edge differs by -0.06 eV in HSE06.", "HSE06": 2.36, "HISS": 2.34, "r²SCAN": 2.28}, {"member": "1.9 Å into the amorphous Si₄O₅N₂ from interface 2, Si(001) under Si₄O₅N₂ (started beside O193)", "HSE06": 1.2, "HISS": 1.16, "r²SCAN": 1.12}, {"member": "0.4 Å into the Si from interface 2, Si(001) under Si₄O₅N₂ (started beside O234)", "HSE06": 0.94, "HISS": 0.92, "r²SCAN": 0.82}, {"member": "0.5 Å into the Si from interface 2, Si(001) under Si₄O₅N₂ (started beside Si7)", "HSE06": 1.25, "HISS": 1.28, "r²SCAN": 1.16}, {"member": "0.9 Å into the Si from interface 2, Si(001) under Si₄O₅N₂ (started beside O121)", "note": "In charge +1 the atoms ended in different forms in HSE06 and r²SCAN, so part of their difference is one of structure.", "HSE06": 1.42, "HISS": 1.44, "r²SCAN": 1.33}, {"member": "2.5 Å into the Si from interface 2, Si(001) under Si₄O₅N₂ (started beside Si27)", "HSE06": 1.33, "HISS": 1.34, "r²SCAN": 1.22}, {"member": "8.2 Å into the Si from interface 2, Si(001) under Si₄O₅N₂ (started beside Si56)", "HSE06": 1.7, "HISS": 1.78, "r²SCAN": 1.59}], "agreement": {"margin": 0.05, "all methods": {"on_each_member's_sign": {"agree": 7, "disagree": 0}, "on_each_pair's_order": {"agree": 20, "disagree": 0, "too_close_to_tell": 1}}, "HISS against HSE06": {"on_each_member's_sign": {"agree": 7, "disagree": 0}, "on_each_pair's_order": {"agree": 20, "disagree": 0, "too_close_to_tell": 1}, "mean_difference": 0.00857, "mean_absolute_difference_as_percent_of_the_mean_size": 2.2, "mean_absolute_difference_in_changes_between_members_as_percent_of_their_mean_size": 9.2}, "r²SCAN against HSE06": {"on_each_member's_sign": {"agree": 7, "disagree": 0}, "on_each_pair's_order": {"agree": 20, "disagree": 0, "too_close_to_tell": 1}, "mean_difference": -0.0971, "mean_absolute_difference_as_percent_of_the_mean_size": 6.7, "mean_absolute_difference_in_changes_between_members_as_percent_of_their_mean_size": 3.7}}}, {"quantity": "the level +1/−1, in eV over the valence edge of Si", "methods_and_checks": ["Plane-wave PAW DFT, with waves that fade out about a cutoff of 510 eV and end at 561, the one k-point (¼, ¼, ¼) and 0.01 eV of Gaussian smearing. The meta-GGA r²SCAN and the screened hybrid HSE06 each relaxed all the atoms, at a fixed lattice. Each cell is a periodic stack of 200 to 350 atoms or so, and a charge's images are corrected for in a model of layered dielectrics. Each charge has the lowest form that a search found near that site with the charge kept at the defect. Where a level lies outside the stack's gap, one of its charges is only metastable, and may lie several eV over a form that gives its carrier to the bands. A layer's band edges are calculated apart, in the same functional on a k-mesh, and lined up by the potential at its inner atoms. They are the bulk material's, and lack a thin layer's confinement, though a monolayer's are those of the lone sheet. A crystal's have r²SCAN's shift from spin–orbit coupling, which nothing else has, and a glass's lie in the tails of its bands. Against 10 measured levels of dangling bonds at Si and SiC under SiO₂, HSE06 was 0.58 eV off on average (28% of the gap). That failed our check, as it did no better between like cases than predicting no change. On Si its +1/0 levels were on average 0.31 eV too low (28%), and its 0/−1 levels 0.13 eV too high (12%). On SiC those of a C adatom over a second-layer C, which may not be the measured centre, were 2.01 eV too high (62%). Against 46 measured levels of main-group defects in bulk crystals, placed in the middle of such stacks' channels, HSE06 gave a value for 43, and was 0.13 eV off on average (7% of the gap). That missed our marks, but beat predicting no change between like cases. Against 24 measured levels of transition metals placed likewise, HSE06 was 0.18 eV off on average (13% of the gap). That passed our check. Against 9 measured levels in insulators, which are less surely assigned, HSE06 gave a value for 7, and was 0.54 eV off on average (8% of the insulator's calculated gap), mostly too low. That missed our marks, but beat predicting no change between like cases. Against 36 measured valence offsets at insulators, HSE06 was 0.73 eV off on average (36% of their size), mostly too low. That missed our marks, but beat predicting no change between like cases. HSE06's isotropic hyperfine couplings were a median of 22% from 9 measured ones. That missed our marks, but beat predicting no change between like cases."], "members": [{"member": "in charge +1, 4.9 Å into the amorphous Si₄O₅N₂ from interface 2, Si(001) under Si₄O₅N₂; in charge −1, 4.2 Å into the amorphous Si₄O₅N₂ from interface 1, Si(001) under Si₄O₅N₂ (started beside O204)", "note": "Its own record counts from the other face of Si, whose edge differs by -0.06 eV in HSE06.", "HSE06": 0.59, "HISS": 0.77, "TASK": 0.3, "r²SCAN": 0.27}, {"member": "in charge +1, 1.7 Å into the amorphous Si₄O₅N₂ from interface 2, Si(001) under Si₄O₅N₂; in charge −1, 1.4 Å into the Si from interface 2, Si(001) under Si₄O₅N₂ (started beside O193)", "HSE06": 1.11, "HISS": 1.37, "TASK": 0.75, "r²SCAN": 0.8}, {"member": "in charge +1, 1.7 Å into the amorphous Si₄O₅N₂ from interface 2, Si(001) under Si₄O₅N₂; in charge −1, 1.4 Å into the Si from interface 2, Si(001) under Si₄O₅N₂ (started beside Si7)", "HSE06": 1.11, "HISS": 1.37, "TASK": 0.75, "r²SCAN": 0.8}, {"member": "in charge +1, 1.0 Å into the Si from interface 2, Si(001) under Si₄O₅N₂; in charge −1, 0.7 Å into the Si from interface 2, Si(001) under Si₄O₅N₂ (started beside Si27)", "HSE06": 0.72, "HISS": 0.99, "TASK": 0.44, "r²SCAN": 0.44}, {"member": "in charge +1, 0.0 Å into the Si from interface 2, Si(001) under Si₄O₅N₂; in charge −1, 1.9 Å into the Si from interface 2, Si(001) under Si₄O₅N₂ (started beside O121)", "note": "In charge +1 the atoms ended in different forms in HSE06 and r²SCAN, so part of their difference is one of structure.", "HSE06": 1.0, "HISS": 1.25, "TASK": 0.67, "r²SCAN": 0.74}, {"member": "in charge +1, 8.0 Å into the Si from interface 2, Si(001) under Si₄O₅N₂; in charge −1, 7.9 Å into the Si from interface 1, Si(001) under Si₄O₅N₂ (started beside Si56)", "HSE06": 0.83, "HISS": 1.11, "TASK": 0.65, "r²SCAN": 0.6}], "agreement": {"margin": 0.05, "HISS against HSE06": {"on_each_member's_sign": {"agree": 6, "disagree": 0}, "on_each_pair's_order": {"agree": 14, "disagree": 0, "too_close_to_tell": 1}, "mean_difference": 0.25, "mean_absolute_difference_as_percent_of_the_mean_size": 28.0, "mean_absolute_difference_in_changes_between_members_as_percent_of_their_mean_size": 14.2}, "TASK against HSE06": {"on_each_member's_sign": {"agree": 6, "disagree": 0}, "on_each_pair's_order": {"agree": 13, "disagree": 0, "too_close_to_tell": 2}, "mean_difference": -0.3, "mean_absolute_difference_as_percent_of_the_mean_size": 33.6, "mean_absolute_difference_in_changes_between_members_as_percent_of_their_mean_size": 29.9}, "r²SCAN against HSE06": {"on_each_member's_sign": {"agree": 6, "disagree": 0}, "on_each_pair's_order": {"agree": 14, "disagree": 0, "too_close_to_tell": 1}, "mean_difference": -0.285, "mean_absolute_difference_as_percent_of_the_mean_size": 31.9, "mean_absolute_difference_in_changes_between_members_as_percent_of_their_mean_size": 16.0}}}, {"quantity": "the level +1/0, in eV over the valence edge of Si", "methods_and_checks": ["Plane-wave PAW DFT, with waves that fade out about a cutoff of 510 eV and end at 561, the one k-point (¼, ¼, ¼) and 0.01 eV of Gaussian smearing. The meta-GGA r²SCAN and the screened hybrid HSE06 each relaxed all the atoms, at a fixed lattice. Each cell is a periodic stack of 200 to 350 atoms or so, and a charge's images are corrected for in a model of layered dielectrics. Each charge has the lowest form that a search found near that site with the charge kept at the defect. Where a level lies outside the stack's gap, one of its charges is only metastable, and may lie several eV over a form that gives its carrier to the bands. A layer's band edges are calculated apart, in the same functional on a k-mesh, and lined up by the potential at its inner atoms. They are the bulk material's, and lack a thin layer's confinement, though a monolayer's are those of the lone sheet. A crystal's have r²SCAN's shift from spin–orbit coupling, which nothing else has, and a glass's lie in the tails of its bands. Against 10 measured levels of dangling bonds at Si and SiC under SiO₂, HSE06 was 0.58 eV off on average (28% of the gap). That failed our check, as it did no better between like cases than predicting no change. On Si its +1/0 levels were on average 0.31 eV too low (28%), and its 0/−1 levels 0.13 eV too high (12%). On SiC those of a C adatom over a second-layer C, which may not be the measured centre, were 2.01 eV too high (62%). Against 46 measured levels of main-group defects in bulk crystals, placed in the middle of such stacks' channels, HSE06 gave a value for 43, and was 0.13 eV off on average (7% of the gap). That missed our marks, but beat predicting no change between like cases. Against 24 measured levels of transition metals placed likewise, HSE06 was 0.18 eV off on average (13% of the gap). That passed our check. Against 9 measured levels in insulators, which are less surely assigned, HSE06 gave a value for 7, and was 0.54 eV off on average (8% of the insulator's calculated gap), mostly too low. That missed our marks, but beat predicting no change between like cases. Against 36 measured valence offsets at insulators, HSE06 was 0.73 eV off on average (36% of their size), mostly too low. That missed our marks, but beat predicting no change between like cases. HSE06's isotropic hyperfine couplings were a median of 22% from 9 measured ones. That missed our marks, but beat predicting no change between like cases."], "members": [{"member": "in charge +1, 4.9 Å into the amorphous Si₄O₅N₂ from interface 2, Si(001) under Si₄O₅N₂; in charge 0, 4.3 Å into the amorphous Si₄O₅N₂ from interface 1, Si(001) under Si₄O₅N₂ (started beside O204)", "note": "In HSE06 these two charges are never the lowest together. Its own record counts from the other face of Si, whose edge differs by -0.06 eV in HSE06.", "HSE06": 1.68, "HISS": 1.81, "TASK": 1.2, "r²SCAN": 1.25}, {"member": "in charge +1, 1.7 Å into the amorphous Si₄O₅N₂ from interface 2, Si(001) under Si₄O₅N₂; in charge 0, 1.9 Å into the amorphous Si₄O₅N₂ from interface 2, Si(001) under Si₄O₅N₂ (started beside O193)", "note": "In HSE06 these two charges are never the lowest together.", "HSE06": 1.46, "HISS": 1.61, "TASK": 0.88, "r²SCAN": 1.07}, {"member": "in charge +1, 1.7 Å into the amorphous Si₄O₅N₂ from interface 2, Si(001) under Si₄O₅N₂; in charge 0, 0.5 Å into the Si from interface 2, Si(001) under Si₄O₅N₂ (started beside Si7)", "note": "In HSE06 these two charges are never the lowest together.", "HSE06": 1.51, "HISS": 1.73, "TASK": 0.9, "r²SCAN": 1.11}, {"member": "in charge +1, 0.0 Å into the Si from interface 2, Si(001) under Si₄O₅N₂; in charge 0, 0.9 Å into the Si from interface 2, Si(001) under Si₄O₅N₂ (started beside O121)", "note": "In HSE06 these two charges are never the lowest together. In charge +1 the atoms ended in different forms in HSE06 and r²SCAN, so part of their difference is one of structure.", "HSE06": 1.34, "HISS": 1.52, "TASK": 0.79, "r²SCAN": 0.96}, {"member": "in charge +1, 0.9 Å into the Si from interface 2, Si(001) under Si₄O₅N₂; in charge 0, 0.4 Å into the Si from interface 2, Si(001) under Si₄O₅N₂ (started beside O234)", "HSE06": 0.89, "HISS": 1.14, "TASK": 0.28, "r²SCAN": 0.49}, {"member": "in charge +1, 1.0 Å into the Si from interface 2, Si(001) under Si₄O₅N₂; in charge 0, 2.5 Å into the Si from interface 2, Si(001) under Si₄O₅N₂ (started beside Si27)", "note": "In HSE06 these two charges are never the lowest together.", "HSE06": 0.81, "HISS": 1.03, "TASK": 0.55, "r²SCAN": 0.48}, {"member": "in charge +1, 8.0 Å into the Si from interface 2, Si(001) under Si₄O₅N₂; in charge 0, 8.2 Å into the Si from interface 2, Si(001) under Si₄O₅N₂ (started beside Si56)", "note": "In HSE06 these two charges are never the lowest together.", "HSE06": 0.91, "HISS": 1.17, "TASK": 0.66, "r²SCAN": 0.59}], "agreement": {"margin": 0.05, "HISS against HSE06": {"on_each_member's_sign": {"agree": 7, "disagree": 0}, "on_each_pair's_order": {"agree": 19, "disagree": 0, "too_close_to_tell": 2}, "mean_difference": 0.201, "mean_absolute_difference_as_percent_of_the_mean_size": 16.4, "mean_absolute_difference_in_changes_between_members_as_percent_of_their_mean_size": 14.3}, "TASK against HSE06": {"on_each_member's_sign": {"agree": 7, "disagree": 0}, "on_each_pair's_order": {"agree": 18, "disagree": 1, "too_close_to_tell": 2}, "mean_difference": -0.477, "mean_absolute_difference_as_percent_of_the_mean_size": 38.8, "mean_absolute_difference_in_changes_between_members_as_percent_of_their_mean_size": 42.7}, "r²SCAN against HSE06": {"on_each_member's_sign": {"agree": 7, "disagree": 0}, "on_each_pair's_order": {"agree": 18, "disagree": 0, "too_close_to_tell": 3}, "mean_difference": -0.379, "mean_absolute_difference_as_percent_of_the_mean_size": 30.8, "mean_absolute_difference_in_changes_between_members_as_percent_of_their_mean_size": 11.1}}}, {"quantity": "the formation energy of charge +1, in eV, with atoms exchanged with their elements and the Fermi level at the valence edge of Si", "methods_and_checks": ["Plane-wave PAW DFT, with waves that fade out about a cutoff of 510 eV and end at 561, the one k-point (¼, ¼, ¼) and 0.01 eV of Gaussian smearing. The meta-GGA r²SCAN and the screened hybrid HSE06 each relaxed all the atoms, at a fixed lattice. Each cell is a periodic stack of 200 to 350 atoms or so, and a charge's images are corrected for in a model of layered dielectrics. Each charge has the lowest form that a search found near that site with the charge kept at the defect. Where a level lies outside the stack's gap, one of its charges is only metastable, and may lie several eV over a form that gives its carrier to the bands. A layer's band edges are calculated apart, in the same functional on a k-mesh, and lined up by the potential at its inner atoms. They are the bulk material's, and lack a thin layer's confinement, though a monolayer's are those of the lone sheet. A crystal's have r²SCAN's shift from spin–orbit coupling, which nothing else has, and a glass's lie in the tails of its bands. Against 10 measured levels of dangling bonds at Si and SiC under SiO₂, HSE06 was 0.58 eV off on average (28% of the gap). That failed our check, as it did no better between like cases than predicting no change. On Si its +1/0 levels were on average 0.31 eV too low (28%), and its 0/−1 levels 0.13 eV too high (12%). On SiC those of a C adatom over a second-layer C, which may not be the measured centre, were 2.01 eV too high (62%). Against 46 measured levels of main-group defects in bulk crystals, placed in the middle of such stacks' channels, HSE06 gave a value for 43, and was 0.13 eV off on average (7% of the gap). That missed our marks, but beat predicting no change between like cases. Against 24 measured levels of transition metals placed likewise, HSE06 was 0.18 eV off on average (13% of the gap). That passed our check. Against 9 measured levels in insulators, which are less surely assigned, HSE06 gave a value for 7, and was 0.54 eV off on average (8% of the insulator's calculated gap), mostly too low. That missed our marks, but beat predicting no change between like cases. Against 36 measured valence offsets at insulators, HSE06 was 0.73 eV off on average (36% of their size), mostly too low. That missed our marks, but beat predicting no change between like cases. HSE06's isotropic hyperfine couplings were a median of 22% from 9 measured ones. That missed our marks, but beat predicting no change between like cases."], "members": [{"member": "4.9 Å into the amorphous Si₄O₅N₂ from interface 2, Si(001) under Si₄O₅N₂ (started beside O204)", "note": "Its own record counts from the other face of Si, whose edge differs by -0.06 eV in HSE06.", "HSE06": 0.68, "HISS": 0.53, "r²SCAN": 1.03}, {"member": "1.7 Å into the amorphous Si₄O₅N₂ from interface 2, Si(001) under Si₄O₅N₂ (started beside O193)", "HSE06": -0.26, "HISS": -0.44, "r²SCAN": 0.05}, {"member": "1.7 Å into the amorphous Si₄O₅N₂ from interface 2, Si(001) under Si₄O₅N₂ (started beside Si7)", "HSE06": -0.26, "HISS": -0.45, "r²SCAN": 0.05}, {"member": "0.0 Å into the Si from interface 2, Si(001) under Si₄O₅N₂ (started beside O121)", "note": "In charge +1 the atoms ended in different forms in HSE06 and r²SCAN, so part of their difference is one of structure.", "HSE06": 0.08, "HISS": -0.08, "r²SCAN": 0.37}, {"member": "0.9 Å into the Si from interface 2, Si(001) under Si₄O₅N₂ (started beside O234)", "HSE06": 0.05, "HISS": -0.22, "r²SCAN": 0.32}, {"member": "1.0 Å into the Si from interface 2, Si(001) under Si₄O₅N₂ (started beside Si27)", "HSE06": 0.53, "HISS": 0.32, "r²SCAN": 0.73}, {"member": "8.0 Å into the Si from interface 2, Si(001) under Si₄O₅N₂ (started beside Si56)", "HSE06": 0.79, "HISS": 0.61, "r²SCAN": 1.0}], "agreement": {"margin": 0.05, "all methods": {"on_each_member's_sign": {"agree": 3, "disagree": 2, "too_close_to_tell": 2}, "on_each_pair's_order": {"agree": 18, "disagree": 0, "too_close_to_tell": 3}}, "HISS against HSE06": {"on_each_member's_sign": {"agree": 5, "disagree": 1, "too_close_to_tell": 1}, "on_each_pair's_order": {"agree": 19, "disagree": 0, "too_close_to_tell": 2}, "mean_difference": -0.191, "mean_absolute_difference_as_percent_of_the_mean_size": 50.6, "mean_absolute_difference_in_changes_between_members_as_percent_of_their_mean_size": 8.5}, "r²SCAN against HSE06": {"on_each_member's_sign": {"agree": 4, "disagree": 0, "too_close_to_tell": 3}, "on_each_pair's_order": {"agree": 18, "disagree": 0, "too_close_to_tell": 3}, "mean_difference": 0.277, "mean_absolute_difference_as_percent_of_the_mean_size": 73.2, "mean_absolute_difference_in_changes_between_members_as_percent_of_their_mean_size": 12.5}}}]}